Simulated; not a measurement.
{"formula": "TaMn12", "space_group": "Fmm2", "property": "electric field gradients and quadrupole couplings", "method": {"name": "r²SCAN", "program": "dft", "known_error": "In our tests on 74 crystals, none a known magnet or with a U, 83 quadrupole couplings lay typically 10% from the measured ones, but small ones can be far off, and in four salts with nearly degenerate d orbitals Fe's Mössbauer splittings were mostly 1.6 to 3 times too large."}, "notes": ["The gradients are for atoms at rest. Vzz is the tensor's principal value of largest size. A coupling is the size of eQVzz/h, for the isotope's tabulated quadrupole moment Q (Stone, IAEA, INDC(NDS)-0833, 2021). A site's number counts its element's sites in the structure's order.", "Spin–orbit coupling is left out, which can move the gradients at and beside Ta. In our tests it moved some heavy elements' by next to nothing, and Bi's in Bi₂Se₃ by over half.", "The gradients are those of the magnetic state, whose order, uneven filling of the orbitals or slight distortion can give a site a gradient or an asymmetry that the structure's symmetry forbids. Where it makes a site's atoms differ, the largest is given. An NQR line leaves out the hyperfine field of that order, which would split it.", "The remaining notes are on the crystal's structure and ground state.", "r²SCAN can give a metal moments that are too large, or that the real one lacks, and can choose the wrong order.", "r²SCAN's large moments on Mn made several metals' volumes over 5% too large in our tests."], "caution": "Some of these results are doubtful; see the notes after them.", "structure": {"cell": {"a": 4.871, "b": 12.082, "c": 12.209}, "sites": [["Ta", "4a", 0, 0, 0], ["Mn", "8b", 0.25, 0.25, 0.0186], ["Mn", "8c", 0, 0.1059, 0.6198], ["Mn", "8c", 0, 0.1091, 0.407], ["Mn", "8c", 0, 0.1712, 0.1884], ["Mn", "8c", 0, 0.1824, 0.8355], ["Mn", "8d", 0.2451, 0, 0.7664]], "relaxed_in": "r²SCAN", "starting_structure": "a calculated one from the Open Quantum Materials Database"}, "values": {"sites": {"Ta": {"Vzz_1e21_V_per_m2": 3.91, "asymmetry": 0.65, "isotope": "181Ta", "quadrupole_coupling_size_MHz": 300, "highest_NQR_line_MHz": 61.4}, "Mn1": {"Vzz_1e21_V_per_m2": -4.35, "asymmetry": 0.22, "Vzz_axis": "along a (towards a neighbouring Mn)", "isotope": "55Mn", "quadrupole_coupling_size_MHz": 34.7, "highest_NQR_line_MHz": 10.3}, "Mn2": {"Vzz_1e21_V_per_m2": -2.91, "asymmetry": 0.37, "Vzz_axis": "at 33° to its shortest bond (to Mn)", "isotope": "55Mn", "quadrupole_coupling_size_MHz": 23.2, "highest_NQR_line_MHz": 6.78}, "Mn3": {"Vzz_1e21_V_per_m2": 2.95, "asymmetry": 0.59, "Vzz_axis": "at 78° to its shortest bond (to Mn)", "isotope": "55Mn", "quadrupole_coupling_size_MHz": 23.5, "highest_NQR_line_MHz": 6.66}, "Mn4": {"Vzz_1e21_V_per_m2": -1.7, "asymmetry": 0.67, "Vzz_axis": "at 84° to its shortest bond (to Mn)", "isotope": "55Mn", "quadrupole_coupling_size_MHz": 13.6, "highest_NQR_line_MHz": 3.8}, "Mn5": {"Vzz_1e21_V_per_m2": -2.93, "asymmetry": 0.7, "Vzz_axis": "at 89° to its shortest bond (to Mn)", "isotope": "55Mn", "quadrupole_coupling_size_MHz": 23.4, "highest_NQR_line_MHz": 6.51}, "Mn6": {"Vzz_1e21_V_per_m2": -3.95, "asymmetry": 0.25, "Vzz_axis": "at 14° to its shortest bond (to Mn)", "isotope": "55Mn", "quadrupole_coupling_size_MHz": 31.5, "highest_NQR_line_MHz": 9.34}}}, "ground_state": {"method": "r²SCAN", "program": "dft", "energy_above_hull_meV_per_atom": 138, "magnetic_order": "ferrimagnetic", "kind_of_order_is_decided_in_this_method": false}, "notes_on_the_results": {"notes": ["By Löwdin's projections, Mn1's d orbitals hold 5.85 electrons, and dxy + dx²−y² − (dxz + dyz)/2 − dz² is −0.21, with z along the axis of Vzz; Mn3's d orbitals hold 5.68 electrons, and dxy + dx²−y² − (dxz + dyz)/2 − dz² is +0.05, with z along the axis of Vzz; Mn6's d orbitals hold 5.85 electrons, and dxy + dx²−y² − (dxz + dyz)/2 − dz² is −0.15, with z along the axis of Vzz. These counts move charge from anions to cations, so they compare only between sites with like neighbours, and to about 0.03 electron. A positive imbalance makes Vzz more positive, but uneven p orbitals, which aren't counted, often outweigh it.", "At Ta, a coarser mesh of k-points may change the gradient by up to a quarter, or by 0.04 × 10²¹ V/m² where it is small.", "The remaining notes are on the crystal's structure and ground state.", "The crystal's relaxation began in space group I4/mmm with 13 atoms in the primitive cell, and didn't keep that symmetry.", "The magnetic order is undecided, since the lowest states are too close to rank with confidence.", "A non-collinear magnetic order, of which none was calculated, is likely to be lower."]}, "run_times": {"this_property": ["r²SCAN single point with electric field gradients, 2 runs (13 atoms, spin-polarised): 1.9 min (500 k-points) and 3.9 min (1,215 k-points) on 16 vCPUs (Intel Xeon).", "r²SCAN single point (13 atoms, 500 k-points, spin-polarised): 2.7 min on 16 vCPUs (Intel Xeon).", "Together these used 2.3 vCPU-hours."]}}